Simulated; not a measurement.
{"formula": "C13H12BF2N3", "space_group": "P-1", "property": "orbital make-up of the electronic states", "method": {"name": "r²SCAN+rVV10, with Löwdin's projections of the states", "program": "our DFT code", "known_error": "In our tests on 61 crystals, our DFT code and VASP agreed within 0.05 eV on a centre and 1 point on a share nine times in ten, but another choice of orbitals often changes a share by 10 to 60% of itself, and typically moves a centre by 0.1 eV, or by 0.3 for an early metal's d and 0.7 for a metal's p."}, "notes": ["Our DFT code projects the states on free atoms' orbitals, made orthogonal by Löwdin's method, and our own script averages over energy, so counts and shares are approximate.", "A shell's centre is the mean energy of the middle 80% of its filled states, over all its element's atoms, and its marks are the means around their 10% and 90% points. Its count includes its share of the bonds, so a formally empty shell has one too.", "Energies are from the valence-band top, and states are counted down to −12 eV. A shell may have gaps between its marks, so its centre is a mean and needn't be a level. Weight in a distant band can pull a mark far out, and the centre too.", "The shares of the highest filled and the lowest empty state are means over any states that are degenerate with them. Those within 0.3 eV can differ, since a flatter band nearby can outweigh that state.", "The rest of the states lies in shells that aren't named, such as most elements' outer s, or in no orbital, as between the atoms."], "caution": "Some of these results are doubtful; see the notes after them.", "structure": {"cell": {"a": 7.326, "b": 8.293, "c": 10.753, "alpha": 69.72, "beta": 72.85, "gamma": 70.34}, "sites": [["C", "2i", 0.0289, 0.4797, 0.1982], ["C", "2i", 0.0368, 0.4506, 0.6911], ["C", "2i", 0.068, 0.6279, 0.8172], ["C", "2i", 0.2, 0.4928, 0.594], ["C", "2i", 0.2056, 0.1079, 0.458], ["C", "2i", 0.2349, 0.6683, 0.7206], ["C", "2i", 0.298, 0.6006, 0.6079], ["C", "2i", 0.3001, 0.1166, 0.9041], ["C", "2i", 0.3445, 0.8826, 0.273], ["C", "2i", 0.3946, 0.1086, 0.3551], ["C", "2i", 0.4053, 0.2274, 0.9016], ["C", "2i", 0.4136, 0.7724, 0.1889], ["C", "2i", 0.4563, 0.9933, 0.268], ["H", "2i", 0.0371, 0.6359, 0.3195], ["H", "2i", 0.0165, 0.6776, 0.9055], ["H", "2i", 0.0771, 0.1654, 0.4099], ["H", "2i", 0.1552, 0.5122, 0.1213], ["H", "2i", 0.1596, 0.1073, 0.9723], ["H", "2i", 0.1933, 0.1858, 0.5247], ["H", "2i", 0.2012, 0.9729, 0.5195], ["H", "2i", 0.2033, 0.886, 0.3423], ["H", "2i", 0.2521, 0.4421, 0.5058], ["H", "2i", 0.327, 0.688, 0.1913], ["H", "2i", 0.3473, 0.3119, 0.9691], ["H", "2i", 0.4235, 0.6345, 0.5317], ["B", "2i", 0.2372, 0.8846, 0.8397], ["N", "2i", 0.3336, 0.7772, 0.7361], ["N", "2i", 0.3685, 0.0086, 0.8219], ["N", "2i", 0.4953, 0.2133, 0.3521], ["F", "2i", 0.0484, 0.9911, 0.8217], ["F", "2i", 0.224, 0.7741, 0.9726]], "relaxed_in": "r²SCAN+rVV10", "starting_structure": "a measured one from the Crystallography Open Database"}, "values": {"filled_shells": {"C 2p": {"electrons_per_atom": 2.7, "centre_eV": -5.3, "lower_mark_eV": -9.3, "upper_mark_eV": -1.8}, "H 1s": {"electrons_per_atom": 0.7, "centre_eV": -6.08, "lower_mark_eV": -9.6, "upper_mark_eV": -3.7}, "B 2p": {"electrons_per_atom": 1.0, "centre_eV": -7.38, "lower_mark_eV": -9.8, "upper_mark_eV": -3.7}, "N 2p": {"electrons_per_atom": 3.2, "centre_eV": -5.6, "lower_mark_eV": -10.2, "upper_mark_eV": -1.3}, "F 2p": {"electrons_per_atom": 5.5, "centre_eV": -5.39, "lower_mark_eV": -8.0, "upper_mark_eV": -3.8}}, "shares_within_0.3_eV_of_the_valence_band_top_percent": {"C 2p": 63, "N 2p": 31, "H 1s": 2, "F 2p": 2, "B 2p": 1, "the rest": 1}, "shares_within_0.3_eV_of_the_conduction_band_bottom_percent": {"C 2p": 59, "N 2p": 37, "the rest": 3}, "shares_of_the_highest_filled_state_percent": {"C 2p": 65, "N 2p": 30, "F 2p": 2, "H 1s": 2, "B 2p": 1, "the rest": 1}, "shares_of_the_lowest_empty_state_percent": {"C 2p": 57, "N 2p": 38, "the rest": 4}}, "ground_state": {"method": "r²SCAN+rVV10", "program": "our DFT code", "energy_above_hull_meV_per_atom": 213, "magnetic_order": "none"}, "notes_on_the_results": {"notes": ["What a shell has below the lowest energy that is counted, as in the 2s bands of N, O and F, is left out, so its count can be short. That limit may run through a band here, so the marks and centres of N 2p may depend on it.", "The remaining notes are on the crystal's structure and ground state.", "Its volume ends 6% smaller than in the measured structure from which it began. The calculation leaves out thermal and zero-point expansion.", "In our tests on crystals of molecules, so narrow a gap in r²SCAN+rVV10 was typically 25 to 40% narrower than HSE06's, which may itself be too narrow."]}, "run_times": {"this_property": ["Our DFT code, r²SCAN+rVV10 single point with density of states (62 atoms, 48 k-points, 384-point k-mesh for the density of states): 2.1 min on 16 vCPUs (AMD EPYC)."]}}